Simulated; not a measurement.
{"formula": "Cu5Si", "space_group": "P4/mmm", "property": "plasma frequency and Fermi velocity", "method": {"name": "r²SCAN", "program": "The DFT code and BoltzTraP2 26.3.1", "known_error": "In our tests on 28 metals, its plasma frequencies missed the measured ones by 13% in the median and were mostly too high, most of all in the magnets Fe and FeSn, at 1.7 and 2.6 times the measured."}, "notes": ["BoltzTraP2 interpolated the bands from 637 irreducible k-points. The sums over the Fermi surface are at 300 K, without spin–orbit coupling. The plasma frequency is Drude's, unscreened. All electrons are taken to have one mean free path λ, which isn't calculated. Correlations that make electrons heavier are left out."], "caution": "The crystal's structure or ground state is in some doubt; see the notes after the results.", "values": {"plasma_frequency_eV": 7.21, "rms_fermi_velocity_1e5_m_per_s": 9.29, "resistivity_times_mean_free_path_1e-16_ohm_m2": 9.13, "lowest_plasma_frequency_eV": 6.35, "highest_plasma_frequency_eV": 7.61, "resistivity_times_mean_free_path_along_best_axis_1e-16_ohm_m2": 8.16, "resistivity_times_mean_free_path_along_worst_axis_1e-16_ohm_m2": 12.0}, "structure": {"cell": {"a": 2.559, "c": 10.72}, "sites": [["Cu", "1a", 0, 0, 0], ["Cu", "2g", 0, 0, 0.3327], ["Cu", "2h", 0.5, 0.5, 0.1631], ["Si", "1d", 0.5, 0.5, 0.5]], "relaxed_in": "r²SCAN", "starting_structure": "a calculated one from the Alexandria database"}, "ground_state": {"method": "r²SCAN", "program": "dft", "energy_above_hull_meV_per_atom": 128, "magnetic_order": "none"}, "notes_on_the_results": {"notes": ["The plasma frequency is 7.61 eV in the ab plane and 6.35 along c, with a root mean square of 7.21. On their own k-mesh, these sums have 0.27 states per eV and atom at the Fermi level.", "The resistivity times λ is 8.16 × 10⁻¹⁶ Ω m² in the ab plane and 12.0 along c, with a harmonic mean of 9.13.", "The remaining notes are on the crystal's structure and ground state.", "Another structure of this formula, one from Alexandria in space group P-62m, lies 113 meV per atom below the crystal."]}, "run_times": {"this_property": ["r²SCAN single point with band energies, 4 runs (6 atoms, 676 k-points): from 10 s (bands at 110 k-points) to 20 s (bands at 320 k-points) on 4 vCPUs (AMD EPYC), summing to 60 s.", "r²SCAN single point with band energies (6 atoms, 676 k-points, bands at 637 k-points): 8 s on 16 vCPUs (AMD EPYC).", "BoltzTraP2, band interpolation and Boltzmann transport, 3 runs (6 atoms, 4 bands): from 7 s (110 irreducible k-points) to 9 s (637 irreducible k-points) on 4 vCPUs (AMD EPYC), summing to 24 s.", "Together these used 7.7 vCPU-minutes."]}}